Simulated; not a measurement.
{"material": "amorphous SiO₂/largely crystalline HfO₂ with an oxide layer of 75% Sr and 25% Ca", "family": "dipole layers between amorphous silica and largely crystalline hafnia", "design": {"dopant": "Sr", "codopant": "Ca", "share": 25}, "added_cations_1e14_per_cm2": {"Ca": 1.81, "Sr": 5.44}, "method": "Learned potentials made this structure. NEP89 quenched the two films, and PET-MAD relaxed them, and then, with every mass set to 25 u, melted the middle of the stack at 5000 K, held it at 3200 K for 4.5 ps, cooled it to 1400 K in 9 ps and then to 100 K, and relaxed it. r²SCAN at 500 eV (PAW, Γ point, dipole correction) then relaxed it for up to 12 steps, towards 0.12 eV/Å. Atoms tagged 0 stayed where the potentials put them, and those tagged 2 moved as one body. The undoped stacks' and crystalline oxides' values were calculated beforehand in the DFT code, with the same PAW files. A threshold shift is the vacuum step of a blank, which is the same stack with a layer of HfO₂, less this stack's.", "check_against_measurements": "This method missed its check: for six elements, differences between mean shifts were 0.32 V off, where 0.25 was allowed and predicting no change gives 0.44. That supports a large change's direction, and not its size. The other quantities are unchecked. No measured shift was compared for Ca. Measured with Sr alone, in other stacks: the most negative of five caps of unknown dose (Kirsch et al., Applied Physics Letters, 2008), whose shifts were 0.25 to 0.6 V in size (Sivasubramani et al., VLSI Symposium 2007).", "limits": "There is no silicon channel, gate metal or fixed charge, and the layer was put at the interface by hand. The potentials have no explicit long-range electrostatics. PET-MAD's energies favour large dipoles more than r²SCAN's do, so it probably exaggerates differences between layers. The slab's free faces can set its gap. The melt's height is fixed by an assumed volume for each oxide, which the added thickness mostly repeats.", "note": "This is one small glass. Its step scatters from glass to glass by 0.6 to 1.2 V, depending on the layer, so only the mean of many is a prediction. A state's shares are as the DFT code divides it among the atoms, and another division would give other shares.", "zero_of_the_shifts": "The blank only adds HfO₂ to HfO₂, which should shift nothing, yet its vacuum step lies 0.26 ± 0.05 V from that of the stack with no layer, for an unknown cause. So the zero of these shifts is unsure by about that much, and those from the blank were mostly more negative than the measured ones.", "threshold_shift_of_all_cells_V": {"mean": -1.085, "standard_error": 0.088, "cells": 127, "mean_from_the_stack_with_no_layer": -0.816}, "r2SCAN": {"vacuum_step_hafnia_less_silica_eV": -0.137, "slab_gap_eV": 3.185, "highest_filled_state_shares": {"O": 0.93, "Si": 0.0, "Hf": 0.01, "Sr": 0.05, "Ca": 0.0}, "lowest_empty_state_shares": {"O": 0.45, "Si": 0.01, "Hf": 0.37, "Sr": 0.03, "Ca": 0.14}, "threshold_shift_V": -1.523, "largest_force_left_eV_per_angstrom": 0.672, "dopants": {"Ca": {"effective_coordination_number": 4.86, "oxygen_bond_angstrom": 2.33, "share_of_its_oxygens_on_Si": 0.2, "share_of_its_oxygens_on_Hf": 0.8}, "Sr": {"effective_coordination_number": 5.2, "oxygen_bond_angstrom": 2.491, "share_of_its_oxygens_on_Si": 0.48, "share_of_its_oxygens_on_Hf": 0.61}}, "Si_O_Si_bridges": 44, "oxygens_on_one_Si": 8, "O_O_bonds": 0}, "structure_from_the_learned_potentials": {"cell_angstrom": [10.5, 10.5, 29.0], "elements": "O O O O O O Si O O O O Si O Si O O O O O O Si Si O O O Si O O Si Si O O Si O O O Si Si O O O Si O Si O Si O O O O O Si Si Si O O Si Si O Si O Si O Si O O O Si O O O Si O Hf Hf O O Hf O Hf Hf O O Hf O O Hf O O O O O Hf Hf Hf O O O O O O Hf O Hf O O O Hf O Hf O Hf Hf Hf O O Hf O O O O O O Hf O O O O O O O O Hf O O O Hf Hf O O Hf Hf O O Sr Sr Sr Sr O Sr O O Ca Sr O O O O O Ca", "tags": "0111001010010010101010111001010000101100101101000110011100100100110111011222112211222222211111112221222212221112211111212111122211211221212221111111111111111111", "positions_angstrom": [[5.513, 0.102, 5.705], [9.964, 0.614, 10.118], [4.675, 1.373, 14.847], [6.177, 7.201, 10.579], [1.048, 9.253, 6.469], [4.401, 6.578, 8.594], [4.34, 3.665, 9.796], [0.268, 1.223, 5.664], [1.824, 1.64, 15.853], [9.171, 1.807, 7.65], [7.974, 6.078, 5.536], [5.0, 2.966, 14.592], [6.774, 4.021, 6.514], [9.333, 6.546, 8.278], [9.341, 9.178, 11.714], [2.059, 8.61, 8.782], [1.363, 9.368, 11.29], [5.366, 3.629, 8.596], [9.516, 6.368, 9.87], [2.837, 3.448, 9.156], [5.04, 7.727, 9.547], [8.251, 4.642, 6.315], [4.406, 4.889, 10.862], [5.51, 6.266, 12.933], [6.787, 0.846, 12.939], [6.03, 10.327, 8.719], [4.247, 4.987, 6.551], [6.197, 0.02, 10.348], [10.263, 1.562, 8.803], [2.524, 9.312, 10.125], [8.074, 7.434, 7.723], [4.642, 2.486, 6.297], [9.298, 1.867, 6.03], [9.106, 3.44, 5.593], [10.09, 8.305, 14.133], [2.879, 0.58, 6.204], [5.84, 10.494, 12.007], [10.082, 5.472, 11.142], [4.71, 0.629, 8.179], [7.489, 8.835, 5.609], [0.118, 0.799, 12.792], [4.408, 0.924, 6.589], [10.415, 6.698, 12.241], [3.483, 1.366, 11.084], [7.22, 0.104, 7.666], [4.42, 5.07, 12.488], [5.75, 8.758, 8.482], [9.016, 5.047, 7.704], [2.831, 7.26, 6.648], [2.2, 2.422, 11.403], [2.901, 0.366, 9.967], [1.318, 0.357, 6.585], [1.547, 7.996, 7.375], [1.574, 3.457, 10.194], [9.172, 4.343, 11.725], [1.129, 4.871, 10.836], [7.268, 7.373, 6.29], [4.265, 6.544, 6.972], [5.815, 8.916, 12.517], [5.257, 3.793, 6.983], [1.049, 0.831, 8.121], [6.382, 7.443, 12.177], [5.643, 7.14, 6.329], [7.098, 10.354, 6.054], [4.678, 2.322, 10.614], [3.847, 8.405, 10.502], [0.276, 7.023, 7.658], [10.448, 10.358, 11.504], [3.057, 5.516, 13.166], [0.265, 2.957, 9.423], [8.124, 0.929, 5.392], [9.399, 7.922, 12.734], [3.5, 9.847, 17.97], [0.335, 1.946, 23.177], [0.336, 7.201, 23.175], [5.588, 3.099, 23.599], [7.476, 10.053, 17.908], [5.53, 3.49, 18.374], [9.09, 8.35, 23.6], [9.087, 9.786, 22.072], [0.08, 0.696, 19.477], [0.068, 7.881, 17.054], [2.081, 8.348, 23.602], [7.335, 7.202, 23.18], [7.335, 0.697, 21.591], [3.835, 0.696, 21.589], [2.086, 4.535, 22.079], [5.586, 8.35, 23.608], [9.086, 5.908, 23.549], [5.587, 4.737, 19.98], [9.091, 9.92, 19.946], [2.193, 6.69, 15.72], [5.692, 8.719, 18.05], [2.147, 8.074, 17.127], [7.33, 0.946, 19.393], [9.266, 7.196, 19.421], [7.339, 3.423, 21.784], [3.836, 5.948, 21.594], [0.339, 5.939, 21.596], [7.376, 7.534, 17.699], [0.337, 3.414, 21.786], [3.835, 7.199, 23.18], [5.583, 0.659, 23.546], [2.085, 9.784, 22.07], [2.316, 9.438, 15.529], [0.336, 8.663, 21.777], [2.088, 5.906, 23.55], [5.587, 4.539, 22.074], [4.16, 7.428, 17.509], [3.92, 0.716, 19.457], [7.89, 7.295, 12.747], [5.585, 9.787, 22.076], [9.09, 4.537, 22.078], [7.412, 6.046, 19.37], [5.618, 7.231, 19.569], [8.577, 0.942, 15.434], [3.4, 0.491, 16.223], [5.571, 9.972, 19.766], [2.084, 3.096, 23.607], [3.861, 3.756, 15.409], [3.836, 3.422, 21.789], [6.752, 1.961, 17.559], [2.125, 4.742, 19.96], [3.828, 6.149, 19.386], [5.612, 2.038, 19.81], [9.085, 0.656, 23.544], [3.837, 8.67, 21.791], [0.335, 0.689, 21.592], [9.076, 1.975, 19.202], [9.055, 4.788, 19.976], [7.335, 5.949, 21.596], [2.027, 0.224, 19.926], [9.096, 8.698, 18.142], [9.086, 3.098, 23.604], [5.584, 5.908, 23.548], [5.449, 9.852, 16.257], [7.336, 1.953, 23.173], [0.357, 5.733, 19.399], [7.335, 8.67, 21.789], [2.084, 0.654, 23.542], [3.835, 1.949, 23.175], [6.704, 0.915, 15.811], [1.997, 7.131, 18.998], [0.32, 4.777, 17.675], [2.088, 7.77, 13.424], [1.565, 3.093, 13.82], [8.954, 3.208, 16.983], [8.503, 2.595, 13.246], [10.093, 3.78, 14.844], [4.55, 6.01, 15.66], [6.548, 2.976, 15.095], [3.822, 1.988, 17.868], [0.098, 10.457, 15.261], [10.273, 6.061, 15.509], [10.49, 10.322, 17.747], [4.205, 0.427, 12.189], [4.056, 4.815, 17.892], [7.083, 4.707, 17.869], [4.966, 3.636, 13.089], [2.284, 3.625, 17.145]]}, "structure_after_r2SCAN": {"cell_angstrom": [10.5, 10.5, 29.0], "elements": "O O O O O O Si O O O O Si O Si O O O O O O Si Si O O O Si O O Si Si O O Si O O O Si Si O O O Si O Si O Si O O O O O Si Si Si O O Si Si O Si O Si O Si O O O Si O O O Si O Hf Hf O O Hf O Hf Hf O O Hf O O Hf O O O O O Hf Hf Hf O O O O O O Hf O Hf O O O Hf O Hf O Hf Hf Hf O O Hf O O O O O O Hf O O O O O O O O Hf O O O Hf Hf O O Hf Hf O O Sr Sr Sr Sr O Sr O O Ca Sr O O O O O Ca", "tags": "0111001010010010101010111001010000101100101101000110011100100100110111011222112211222222211111112221222212221112211111212111122211211221212221111111111111111111", "positions_angstrom": [[5.513, 0.102, 5.705], [9.87, 0.561, 10.018], [4.603, 1.49, 14.656], [6.171, 7.152, 10.531], [1.048, 9.253, 6.469], [4.401, 6.578, 8.594], [4.332, 3.667, 9.792], [0.268, 1.223, 5.664], [1.702, 1.78, 15.452], [9.171, 1.807, 7.65], [7.974, 6.078, 5.536], [5.148, 3.016, 14.481], [6.774, 4.021, 6.514], [9.333, 6.546, 8.278], [9.266, 9.084, 11.517], [2.059, 8.61, 8.782], [1.306, 9.36, 11.215], [5.366, 3.629, 8.596], [9.531, 6.407, 9.857], [2.837, 3.448, 9.156], [5.032, 7.729, 9.538], [8.251, 4.642, 6.315], [4.319, 4.918, 10.821], [5.464, 6.212, 12.876], [6.732, 0.637, 13.012], [6.03, 10.327, 8.719], [4.247, 4.987, 6.551], [6.182, 0.011, 10.354], [10.263, 1.562, 8.803], [2.522, 9.318, 10.114], [8.074, 7.434, 7.723], [4.642, 2.486, 6.297], [9.298, 1.867, 6.03], [9.106, 3.44, 5.593], [9.957, 8.419, 14.007], [2.879, 0.58, 6.204], [5.771, 10.401, 12.0], [10.046, 5.458, 11.102], [4.71, 0.629, 8.179], [7.489, 8.835, 5.609], [-0.02, 0.761, 12.621], [4.408, 0.924, 6.589], [10.323, 6.653, 12.244], [3.472, 1.36, 11.071], [7.22, 0.104, 7.666], [4.313, 5.1, 12.444], [5.75, 8.758, 8.482], [9.016, 5.047, 7.704], [2.831, 7.26, 6.648], [2.185, 2.408, 11.375], [2.894, 0.368, 9.945], [1.318, 0.357, 6.585], [1.547, 7.996, 7.375], [1.574, 3.453, 10.188], [9.102, 4.314, 11.552], [1.109, 4.855, 10.845], [7.268, 7.373, 6.29], [4.265, 6.544, 6.972], [5.702, 8.824, 12.455], [5.257, 3.793, 6.983], [1.049, 0.831, 8.121], [6.326, 7.381, 12.132], [5.643, 7.14, 6.329], [7.098, 10.354, 6.054], [4.666, 2.324, 10.613], [3.844, 8.411, 10.484], [0.276, 7.023, 7.658], [10.363, 10.285, 11.376], [2.976, 5.597, 13.152], [0.264, 2.942, 9.432], [8.124, 0.929, 5.392], [9.31, 7.919, 12.639], [3.286, 9.982, 17.634], [-0.08, 2.047, 22.727], [-0.08, 7.302, 22.725], [5.173, 3.2, 23.149], [7.113, 10.115, 17.426], [5.061, 3.606, 17.814], [8.674, 8.452, 23.15], [8.671, 9.887, 21.621], [-0.263, 0.661, 19.018], [-0.339, 7.482, 17.126], [1.665, 8.45, 23.151], [6.92, 7.304, 22.73], [6.92, 0.798, 21.141], [3.419, 0.798, 21.138], [1.67, 4.636, 21.628], [5.17, 8.452, 23.158], [8.67, 6.01, 23.099], [5.184, 4.834, 19.514], [8.673, 10.01, 19.485], [1.762, 6.836, 15.517], [5.279, 8.816, 17.705], [1.666, 8.248, 16.933], [6.949, 1.062, 18.913], [8.664, 7.353, 19.246], [6.924, 3.524, 21.334], [3.42, 6.049, 21.143], [-0.077, 6.041, 21.146], [6.955, 7.569, 17.296], [-0.078, 3.515, 21.336], [3.42, 7.3, 22.73], [5.167, 0.76, 23.095], [1.669, 9.885, 21.62], [2.069, 9.541, 15.262], [-0.08, 8.765, 21.327], [1.673, 6.008, 23.1], [5.172, 4.641, 21.624], [3.671, 7.591, 17.244], [3.588, 0.862, 19.086], [7.822, 7.26, 12.72], [5.17, 9.888, 21.626], [8.674, 4.638, 21.627], [6.932, 6.078, 18.966], [5.218, 7.366, 19.193], [8.504, 0.919, 15.282], [3.23, 0.578, 15.893], [5.264, 10.115, 19.36], [1.668, 3.197, 23.156], [4.4, 3.844, 15.64], [3.42, 3.523, 21.339], [6.323, 1.976, 17.074], [1.645, 4.873, 19.492], [3.388, 6.301, 19.033], [5.266, 2.178, 19.329], [8.669, 0.757, 23.094], [3.421, 8.772, 21.341], [-0.08, 0.791, 21.142], [8.792, 1.955, 18.607], [8.625, 4.886, 19.498], [6.919, 6.05, 21.146], [1.668, 0.296, 19.494], [8.659, 8.653, 17.818], [8.67, 3.2, 23.154], [5.168, 6.01, 23.098], [5.134, 9.754, 15.792], [6.92, 2.054, 22.723], [-0.122, 5.955, 18.929], [6.919, 8.772, 21.339], [1.669, 0.755, 23.092], [3.419, 2.05, 22.724], [6.594, 0.733, 15.432], [1.621, 7.368, 18.809], [-0.131, 4.791, 17.327], [1.947, 7.896, 13.379], [1.524, 3.344, 13.646], [8.513, 3.302, 16.565], [8.519, 2.502, 13.007], [9.97, 3.787, 14.529], [4.244, 6.192, 15.498], [6.742, 2.889, 14.621], [3.377, 2.099, 17.529], [0.008, 10.648, 14.955], [9.956, 6.052, 15.214], [10.416, 10.001, 17.392], [4.166, 0.384, 12.155], [3.529, 4.978, 17.574], [6.643, 4.802, 17.381], [4.725, 3.643, 13.029], [1.784, 3.689, 17.104]]}, "run_times": ["melt and quench of 2 cells with the learned potential PET-MAD, 64 runs (160 atoms): 2,532 to 5,174 s each on 4 vCPUs (AMD EPYC, Intel Xeon).", "r²SCAN relaxation, 127 runs (160 atoms): 103 to 1,049 s each on 16 vCPUs (AMD EPYC, Intel Xeon).", "HSE06 single point, 4 runs (160 atoms): 415 to 643 s each on 16 vCPUs (AMD EPYC)."]}